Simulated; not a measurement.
{"formula": "UPt3", "space_group": "P6_3/mmc", "property": "plasma frequency and Fermi velocity", "method": {"name": "r²SCAN", "program": "The DFT code and BoltzTraP2 26.3.1", "known_error": "In our tests on 28 metals, its plasma frequencies missed the measured ones by 13% in the median and were mostly too high, most of all in the magnets Fe and FeSn, at 1.7 and 2.6 times the measured."}, "notes": ["BoltzTraP2 interpolated the bands from 5184 irreducible k-points. The sums over the Fermi surface are at 300 K, without spin–orbit coupling. The plasma frequency is Drude's, unscreened. All electrons are taken to have one mean free path λ, which isn't calculated. Correlations that make electrons heavier are left out.", "In reality an actinide's 5f bands are much changed by spin–orbit coupling and by correlation, which are left out, so these figures are only a rough guide wherever those bands reach the Fermi level.", "These are the figures of the magnetic order that is given, and can change much with that order.", "The remaining notes are on the crystal's structure and ground state.", "A partly filled 5f shell has several states in r²SCAN, and a calculation can end in one that is up to 0.1 eV per atom above the lowest, with another gap and another ranking of the magnetic orders. In our tests, r²SCAN's volumes for metals with moments on uranium ran from 4% too small to 7% too large.", "DFT can miss strong correlation in the 5f bands of uranium, so the real states at the Fermi level may be quite different.", "r²SCAN can give a metal moments that are too large, or that the real one lacks, and can choose the wrong order."], "caution": "The crystal's structure or ground state is in some doubt; see the notes after the results.", "values": {"plasma_frequency_eV": 2.92, "rms_fermi_velocity_1e5_m_per_s": 2.27, "resistivity_times_mean_free_path_1e-16_ohm_m2": 16.5, "lowest_plasma_frequency_eV": 2.44, "highest_plasma_frequency_eV": 3.7, "resistivity_times_mean_free_path_along_best_axis_1e-16_ohm_m2": 11.9, "resistivity_times_mean_free_path_along_worst_axis_1e-16_ohm_m2": 20.6, "spin_polarisation_of_current_percent": -9}, "structure": {"cell": {"a": 5.773, "c": 4.941}, "sites": [["U", "2c", "1/3", "2/3", 0.25], ["Pt", "6h", 0.8369, 0.6738, 0.25]], "relaxed_in": "r²SCAN", "starting_structure": "a measured one from the Crystallography Open Database"}, "measured": ["The measured plasma energy is about 2.6 eV, without the carriers' low-frequency mass enhancement, at 1.2 K, from the optical conductivity's sum rule, on a polycrystal (Sulewski et al., Physical Review B, 1988)."], "ground_state": {"method": "r²SCAN", "program": "dft", "energy_above_hull_meV_per_atom": 0, "magnetic_order": "ferromagnetic"}, "notes_on_the_results": {"notes": ["The plasma frequency is 2.44 eV in the ab plane and 3.70 along c, with a root mean square of 2.92.", "The resistivity times λ is 20.6 × 10⁻¹⁶ Ω m² in the ab plane and 11.9 along c, with a harmonic mean of 16.5.", "The mean plasma frequency is 1.96 eV for the majority spin and 2.16 eV for the minority spin, which add in squares. In these sums the two spins have 1.00 and 0.12 states per eV and atom, with root-mean-square velocities of 1.62 and 5.05 × 10⁵ m/s. With one relaxation time, the current's spin polarisation is 9%, in favour of the minority spin.", "The remaining notes are on the crystal's structure and ground state.", "The ground state's moments on uranium are the spins alone, without the orbital moments that spin–orbit coupling brings. The real moments on uranium, and their order, may be quite different, and in many such metals they vanish.", "Spin–orbit coupling takes the ground state's density of states at the Fermi level from 1.11 to 0.88 per eV per atom. So large a change may come from a sharp peak, and is then unreliable."]}, "run_times": {"this_property": ["r²SCAN single point with band energies, 25 runs (8 atoms, 10×10×10 k-mesh, spin-polarised): from 35 s (bands at 60 k-points) to 1.8 min (bands at 392 k-points) on 16 vCPUs (AMD EPYC), summing to 26 min.", "BoltzTraP2, band interpolation and Boltzmann transport, 5 runs (8 atoms, 16 bands): from 8 s (60 irreducible k-points) to 45 s (1,938 irreducible k-points) on 4 vCPUs (AMD EPYC), summing to 90 s.", "BoltzTraP2, band interpolation and Boltzmann transport (8 atoms, 16 bands, 5,184 irreducible k-points): 2.9 min on 32 vCPUs (Intel Xeon).", "Together these used 8.6 vCPU-hours."]}}